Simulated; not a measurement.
{"formula": "KTi4Cl11", "space_group": "P1", "property": "effective masses", "method": {"name": "r²SCAN+U without spin–orbit coupling or phonons, as the bare bands' conductivity masses, averaged over each edge's carriers at 300 K", "program": "The DFT code and BoltzTraP2 26.3.1"}, "notes": ["A carrier's mass is the harmonic mean over directions.", "The distance to the next band is the least at one k-point, among the states within 0.1 eV of the edge.", "A density-of-states mass is that of one band with both spins which would hold as many carriers.", "The moments are held in their order, which a real crystal may have lost at 300 K. Another order, even of nearly the same energy, can halve or double a heavy mass.", "Values are capped at 50 mₑ. A heavier mass is only rough, and the interpolation's noise can make it far too light.", "These masses can depend strongly on the U, and with the same U two codes differed by a quarter in one of our tests. Real carriers in such a crystal may hop as small polarons, which are left out.", "Coordinates of k are in the reciprocal axes of the conventional cell.", "The remaining notes are on the crystal's structure and ground state.", "In our tests on five chlorides and bromides, the gap in r²SCAN with a U was up to 1.5 eV too narrow.", "r²SCAN+U can choose the wrong magnetic order, or give one to a crystal that really has none.", "With a U, an order of the d orbitals can distort a crystal far more than it really does."], "caution": "Some of these results are doubtful; see the notes after them.", "structure": {"cell": {"a": 7.181, "b": 12.625, "c": 18.098, "alpha": 89.29, "beta": 89.68, "gamma": 89.95}, "sites": [["K", "1a", 0, 0, 0], ["K", "1a", 0.0054, 0.5, 0.9963], ["K", "1a", 0.4963, 0.0725, 0.4979], ["K", "1a", 0.5035, 0.5725, 0.5069], ["Ti", "1a", 0.0012, 0.2113, 0.58], ["Ti", "1a", 0.0032, 0.2115, 0.416], ["Ti", "1a", 0.0031, 0.7121, 0.5841], ["Ti", "1a", 0.2411, 0.287, 0.7491], ["Ti", "1a", 0.2484, 0.7866, 0.7507], ["Ti", "1a", 0.2516, 0.2866, 0.2481], ["Ti", "1a", 0.2543, 0.7868, 0.2503], ["Ti", "1a", 0.4995, 0.3617, 0.0802], ["Ti", "1a", 0.4992, 0.8616, 0.9182], ["Ti", "1a", 0.5011, 0.3619, 0.9159], ["Ti", "1a", 0.5031, 0.8611, 0.0831], ["Ti", "1a", 0.748, 0.7878, 0.7521], ["Ti", "1a", 0.7514, 0.2867, 0.2481], ["Ti", "1a", 0.7542, 0.7855, 0.2518], ["Ti", "1a", 0.7609, 0.2869, 0.7492], ["Ti", "1a", 0.9999, 0.7115, 0.4195], ["Cl", "1a", 0.001, 0.5564, 0.5033], ["Cl", "1a", 0.0017, 0.0557, 0.4997], ["Cl", "1a", 0.0107, 0.8702, 0.3298], ["Cl", "1a", 0.0183, 0.7016, 0.1797], ["Cl", "1a", 0.2373, 0.2944, 0.4974], ["Cl", "1a", 0.2386, 0.7932, 0.5002], ["Cl", "1a", 0.2442, 0.1372, 0.6601], ["Cl", "1a", 0.2459, 0.6372, 0.3396], ["Cl", "1a", 0.2482, 0.6352, 0.6612], ["Cl", "1a", 0.2494, 0.1348, 0.34], ["Cl", "1a", 0.253, 0.437, 0.838], ["Cl", "1a", 0.2536, 0.4384, 0.1563], ["Cl", "1a", 0.2539, 0.9372, 0.8412], ["Cl", "1a", 0.2574, 0.9377, 0.1628], ["Cl", "1a", 0.264, 0.7804, 0.0029], ["Cl", "1a", 0.2657, 0.2784, 0.999], ["Cl", "1a", 0.4891, 0.871, 0.3224], ["Cl", "1a", 0.4983, 0.7018, 0.1724], ["Cl", "1a", 0.5011, 0.5174, 0.9967], ["Cl", "1a", 0.5018, 0.0167, 0.9995], ["Cl", "1a", 0.5022, 0.2048, 0.8278], ["Cl", "1a", 0.5043, 0.7026, 0.8313], ["Cl", "1a", 0.5053, 0.3695, 0.6783], ["Cl", "1a", 0.5106, 0.2026, 0.1693], ["Cl", "1a", 0.5132, 0.8721, 0.6785], ["Cl", "1a", 0.5138, 0.3712, 0.3195], ["Cl", "1a", 0.7381, 0.78, 0.9997], ["Cl", "1a", 0.739, 0.2814, 0.9984], ["Cl", "1a", 0.7451, 0.4364, 0.1593], ["Cl", "1a", 0.7449, 0.938, 0.8372], ["Cl", "1a", 0.7484, 0.4368, 0.8363], ["Cl", "1a", 0.7484, 0.9363, 0.1589], ["Cl", "1a", 0.7544, 0.6347, 0.3443], ["Cl", "1a", 0.7567, 0.6384, 0.6654], ["Cl", "1a", 0.7581, 0.1367, 0.3368], ["Cl", "1a", 0.7592, 0.1373, 0.6618], ["Cl", "1a", 0.7628, 0.2913, 0.4979], ["Cl", "1a", 0.765, 0.7938, 0.5017], ["Cl", "1a", 0.9844, 0.7023, 0.8243], ["Cl", "1a", 0.9893, 0.2019, 0.1767], ["Cl", "1a", 0.9924, 0.3705, 0.3269], ["Cl", "1a", 0.9918, 0.8709, 0.6712], ["Cl", "1a", 0.9965, 0.1999, 0.8242], ["Cl", "1a", 0.9994, 0.3722, 0.6668]], "relaxed_in": "r²SCAN+U (U = 1.4 eV on Ti)", "starting_structure": "a calculated one from the Materials Project"}, "values": {"electron_mass_mₑ": 2.7, "electron_masses_by_direction_mₑ": {"along a": 0.89, "along b": "over 50", "along c": "over 50"}, "electron_density_of_states_mass_mₑ": 2.3, "effective_density_of_conduction_states_at_300_K_per_cm3": 8.9e+19, "conduction_bottom_at": "zone-boundary point k = (0.5, 0, 0)", "distance_to_the_next_conduction_band_of_its_spin_eV": 0.29, "distance_to_the_conduction_bottom_of_the_other_spin_eV": 0.26, "hole_mass_mₑ": 3.1, "hole_masses_by_direction_mₑ": {"along a": 1.0, "along c": "over 50", "along b": "over 50"}, "hole_density_of_states_mass_mₑ": 4.4, "effective_density_of_valence_states_at_300_K_per_cm3": 2.3e+20, "valence_top_at": "zone-boundary point k = (0.5, 0.5, 0)", "distance_to_the_next_valence_band_of_its_spin_eV": 0.01, "distance_to_the_valence_top_of_the_other_spin_eV": 0.0}, "ground_state": {"method": "r²SCAN+U", "program": "dft", "energy_above_hull_meV_per_atom": 0, "magnetic_order": "ferrimagnetic", "kind_of_order_is_decided_in_this_method": false}, "notes_on_the_results": {"notes": ["Electrons, whose edge lies at the zone-boundary point k = (0.5, 0, 0): 0.89 mₑ along a, 15000 along b and over 100000 along c, with a harmonic mean of 2.66. Their density-of-states mass, that of one band with both spins which would hold as many carriers as all their valleys do, is 2.32 mₑ. At the edge's own wavevector, the next band of its spin lies 0.43 eV higher. Among the states within 0.1 eV of the edge, that vertical distance falls to about 0.29 eV. The other spin's edge lies about 0.26 eV higher.", "The valence band comes within 0.02 eV of its top at the zone-boundary point k = (0.5, 0, 0) too.", "Holes, whose edge lies at the zone-boundary point k = (0.5, 0.5, 0): 1.04 mₑ along a, 1800 along c and over 4100 along b, with a harmonic mean of 3.12. Their band comes within 0.02 eV of that edge at the zone-boundary point k = (0.5, 0, 0), where the gap counts as direct. Their density-of-states mass, that of one band with both spins which would hold as many carriers as all their valleys do, is 4.41 mₑ. At the edge's own wavevector, the next band of its spin lies 0.15 eV lower. Among the states within 0.1 eV of the edge, that vertical distance falls to about 0.01 eV. The other spin's edge lies at about the same level.", "The gap of these bands, 0.39 eV, is well under HSE06's, 0.90, but HSE06 can overstate the gaps of such compounds, so either may be the nearer.", "The real crystal may be a metal, without these band edges.", "The remaining notes are on the crystal's structure and ground state.", "The crystal's relaxation began in space group Pnma with 64 atoms in the primitive cell, and didn't keep that symmetry.", "The magnetic order is undecided, since the lowest states are too close to rank with confidence.", "The gap depends on the order: in r²SCAN+U and on the same k-points, another state, with a net moment of 2.0 μB per formula unit, has a gap that is 0.08 eV narrower.", "Against the structure on which the magnetic orders were first compared, the lowest one's relaxation shifts atoms by up to 0.12 Å."], "on_the_method": {"known_error": "We have no test on magnets or on bands as narrow as its holes', whose masses depend strongly on the functional and the U, and whose real carriers often hop as small polarons."}}, "run_times": {"this_property": ["r²SCAN+U single point with band energies, 9 runs (64 atoms, 24 k-points, spin-polarised): from 2.6 min (bands at 1 k-point) to 34 min (bands at 160 k-points) on 16 vCPUs, summing to 2.1 h.", "BoltzTraP2, band interpolation and Boltzmann transport (64 atoms, 21 bands, 352 irreducible k-points): 5 s on 4 vCPUs (AMD EPYC).", "Together these used 33 vCPU-hours."]}}